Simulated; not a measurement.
{"material": "amorphous Sc₂O₃ on Ge", "family": "amorphous insulators on silicon, germanium and other cubic channels", "design": {"channel": "Ge", "host": "Sc", "guest": null, "share": 0.4, "nitrogen": 0}, "what": "one periodic stack of amorphous Sc₂O₃ and Ge(001), with two interfaces", "formula": "Sc52Ge88O94", "method": "A stack is periodic, with two abrupt interfaces on Ge(001), and has no native oxide, interlayer, hydrogen or fixed charge. The insulator has just enough extra anions to take the electrons of the faces' cut bonds. The insulator was melted and quenched between the faces by the learned potential PET-MAD, with every mass set to 25 u, under restraints that keep the channel whole, its back bonds free of anions, the anions apart and the film unpolarised. Then r²SCAN relaxed it for up to about eight steps at one k-point, with the channel's inner planes held, and lined up the two sides by the potentials at their atoms. The insulator's edges are medians over 6 cells of the glass alone, which PET-MAD quenched and r²SCAN relaxed. They are from PBE0 with 1/ε∞ of exact exchange, in one snapshot of PET-MAD's zero-point and 300 K vibrations. The channel's edges are HSE06's at r²SCAN's lattice, with the valence edge raised as spin–orbit coupling raises r²SCAN's. The code is our DFT code, but for the channel's lattice and spin–orbit shift and the glass's ε∞, which are VASP's.", "check_against_measurements": {"summary": "This method failed its check, against internal photoemission from one group on 12 channels and photoemission from seven groups on silicon. Between channels, a change in the insulator's conduction edge over the channel's valence edge was 0.68 eV off (root mean square), where 0.5 was allowed and predicting no change gives 0.70. A change of insulator was 0.69 eV off for electrons, against 0.64, and 0.87 for holes, against 0.92. Without silica, both were about twice as far off as predicting no change. Against internal photoemission, the conduction edges of insulators other than silica lay 0.5 eV too low on silicon, on average, and 0.5 eV too high on germanium. Barriers for holes were 0.7 eV too high on average, and Al₂O₃'s and HfO₂'s on silicon 0.9 to 2.3 eV too high. Nine of the alloy channels weren't compared, SiGe among them. The channel's gap, which the barrier for electrons subtracts, is unchecked, as are the density, the permittivity and the bonds.", "properties": {}}, "caveats": ["The potential feels no long-range field, and it sets where the ions near the interface end up, and so the interface's dipole. Melting eight pairs again in r²SCAN moved their mean barriers by up to 0.7 eV, and the standard errors leave that out.", "A stack has a gap if r²SCAN gives it over 0.3 eV at its one k-point. The others are averaged in, and the mean is unsound if they are the majority.", "By our own rule, a cell is partly crystallised if its cations' strongest Bragg peak is over half a perfect crystal's. Glassy ones have 0.15 to 0.4 of it, and some lie between.", "The hybrid's gaps of these glasses can miss those of real films by about 2 eV either way. Silica's is 9.9 eV against a measured 8.9 (Afanas'ev and Stesmans, 2000)."], "this_stack": {"electron_barrier_ev": 1.906, "hole_barrier_ev": 3.253, "r2scan_gap_at_one_k_point_ev": 0.545}, "mean_of_all_stacks": {"electron_barrier_ev": 2.438, "hole_barrier_ev": 2.721, "percent_with_a_gap": 90.0}, "partly_crystallised": false, "strongest_bragg_peak_of_the_cations": 0.267, "mean_atom_of_the_channel_faces": {"bonds_to_insulator_anions": 2.062, "bonds_to_insulator_cations": 0.062, "bonds_along_the_face": 0.0, "share_with_under_four_bonds": 0.062}, "largest_force_left_ev_angstrom": 0.105, "quench_ps": 13.8, "structure_from_learned_potential": {"lattice_angstrom": [[11.361, 0.0, 0.0], [0.0, 11.361, 0.0], [0.0, 0.0, 31.719]], "sites_fractional": [["Ge", 0.9748, 0.988, 0.4524], ["Ge", 0.2749, 0.2693, 0.4754], ["Ge", 0.9774, 0.4634, 0.4477], ["Ge", 0.2761, 0.7535, 0.4418], ["Ge", 0.4828, 0.9727, 0.4555], ["Ge", 0.7749, 0.2638, 0.4407], ["Ge", 0.4827, 0.4854, 0.4496], ["Ge", 0.7694, 0.7707, 0.4502], ["Ge", 0.1377, 0.3573, 0.4078], ["Ge", 0.3664, 0.1277, 0.4146], ["Ge", 0.1211, 0.8755, 0.4077], ["Ge", 0.3853, 0.6195, 0.3982], ["Ge", 0.6239, 0.3767, 0.4033], ["Ge", 0.884, 0.122, 0.3997], ["Ge", 0.626, 0.8785, 0.4055], ["Ge", 0.8722, 0.6199, 0.4062], ["Ge", 0.0074, 0.2526, 0.3581], ["Ge", 0.2484, 0.0037, 0.3628], ["Ge", 0.9999, 0.7467, 0.361], ["Ge", 0.2455, 0.4947, 0.3593], ["Ge", 0.4948, 0.2443, 0.3621], ["Ge", 0.7486, 0.0004, 0.3587], ["Ge", 0.5077, 0.7539, 0.358], ["Ge", 0.747, 0.5033, 0.3588], ["Ge", 0.125, 0.125, 0.3134], ["Ge", 0.375, 0.375, 0.3134], ["Ge", 0.125, 0.625, 0.3134], ["Ge", 0.375, 0.875, 0.3134], ["Ge", 0.625, 0.125, 0.3134], ["Ge", 0.875, 0.375, 0.3134], ["Ge", 0.625, 0.625, 0.3134], ["Ge", 0.875, 0.875, 0.3134], ["Ge", 0.0, 0.0, 0.2686], ["Ge", 0.25, 0.25, 0.2686], ["Ge", 0.0, 0.5, 0.2686], ["Ge", 0.25, 0.75, 0.2686], ["Ge", 0.5, 0.0, 0.2686], ["Ge", 0.75, 0.25, 0.2686], ["Ge", 0.5, 0.5, 0.2686], ["Ge", 0.75, 0.75, 0.2686], ["Ge", 0.125, 0.375, 0.2239], ["Ge", 0.375, 0.125, 0.2239], ["Ge", 0.125, 0.875, 0.2239], ["Ge", 0.375, 0.625, 0.2239], ["Ge", 0.625, 0.375, 0.2239], ["Ge", 0.875, 0.125, 0.2239], ["Ge", 0.625, 0.875, 0.2239], ["Ge", 0.875, 0.625, 0.2239], ["Ge", 0.0, 0.25, 0.1791], ["Ge", 0.25, 0.0, 0.1791], ["Ge", 0.0, 0.75, 0.1791], ["Ge", 0.25, 0.5, 0.1791], ["Ge", 0.5, 0.25, 0.1791], ["Ge", 0.75, 0.0, 0.1791], ["Ge", 0.5, 0.75, 0.1791], ["Ge", 0.75, 0.5, 0.1791], ["Ge", 0.125, 0.125, 0.1343], ["Ge", 0.375, 0.375, 0.1343], ["Ge", 0.125, 0.625, 0.1343], ["Ge", 0.375, 0.875, 0.1343], ["Ge", 0.625, 0.125, 0.1343], ["Ge", 0.875, 0.375, 0.1343], ["Ge", 0.625, 0.625, 0.1343], ["Ge", 0.875, 0.875, 0.1343], ["Ge", 0.9993, 0.9965, 0.089], ["Ge", 0.2549, 0.2535, 0.0863], ["Ge", 0.0027, 0.5013, 0.0867], ["Ge", 0.2506, 0.7456, 0.0896], ["Ge", 0.511, 0.997, 0.0862], ["Ge", 0.7495, 0.252, 0.0877], ["Ge", 0.5083, 0.4925, 0.0887], ["Ge", 0.7461, 0.7546, 0.0882], ["Ge", 0.1366, 0.3872, 0.0391], ["Ge", 0.3933, 0.1283, 0.0418], ["Ge", 0.1199, 0.8639, 0.0456], ["Ge", 0.3833, 0.6249, 0.0477], ["Ge", 0.6068, 0.3498, 0.0388], ["Ge", 0.8674, 0.1153, 0.0434], ["Ge", 0.6336, 0.8772, 0.0367], ["Ge", 0.8693, 0.6306, 0.0439], ["Ge", 0.0276, 0.2185, 0.0082], ["Ge", 0.2495, 0.9984, 0.0083], ["Ge", 0.9734, 0.7718, 0.9976], ["Ge", 0.2952, 0.496, 0.9936], ["Ge", 0.4408, 0.2432, 0.9736], ["Ge", 0.7693, 0.9892, 0.9853], ["Ge", 0.5048, 0.7374, 0.9979], ["Ge", 0.7607, 0.4767, 0.0059], ["O", 0.0186, 0.7352, 0.8514], ["O", 0.6992, 0.2159, 0.6309], ["O", 0.7598, 0.2276, 0.7203], ["O", 0.3664, 0.225, 0.5195], ["O", 0.0236, 0.7784, 0.6584], ["O", 0.8227, 0.1794, 0.5537], ["Sc", 0.3152, 0.808, 0.5329], ["Sc", 0.9187, 0.3454, 0.7635], ["Sc", 0.958, 0.6465, 0.9004], ["O", 0.2007, 0.7978, 0.8017], ["O", 0.767, 0.3339, 0.8003], ["O", 0.9203, 0.8877, 0.7451], ["O", 0.705, 0.7107, 0.4948], ["Sc", 0.3036, 0.1041, 0.5665], ["O", 0.1081, 0.2561, 0.8789], ["Sc", 0.4226, 0.6575, 0.9194], ["O", 0.8002, 0.6964, 0.6757], ["Sc", 0.5972, 0.3879, 0.7987], ["O", 0.4513, 0.9966, 0.7755], ["Sc", 0.3394, 0.3054, 0.6675], ["O", 0.8701, 0.5021, 0.7304], ["O", 0.4928, 0.0404, 0.8835], ["Sc", 0.5803, 0.8755, 0.7809], ["O", 0.7639, 0.5148, 0.5617], ["O", 0.1555, 0.1266, 0.9986], ["Sc", 0.1515, 0.1344, 0.8316], ["O", 0.7299, 0.08, 0.8417], ["O", 0.7258, 0.0339, 0.9332], ["Sc", 0.6596, 0.3248, 0.6854], ["O", 0.1136, 0.1509, 0.5695], ["Sc", 0.2005, 0.5154, 0.5125], ["O", 0.8985, 0.1287, 0.7711], ["O", 0.3263, 0.2258, 0.9326], ["O", 0.0266, 0.7024, 0.9528], ["O", 0.0277, 0.9912, 0.8326], ["O", 0.3311, 0.4817, 0.5583], ["Sc", 0.4314, 0.2087, 0.879], ["O", 0.5904, 0.2568, 0.5601], ["Sc", 0.9409, 0.5328, 0.5547], ["O", 0.2946, 0.555, 0.9429], ["Sc", 0.6413, 0.6791, 0.859], ["O", 0.1509, 0.3283, 0.5075], ["Sc", 0.5593, 0.87, 0.5987], ["O", 0.123, 0.531, 0.5703], ["Sc", 0.1162, 0.6782, 0.61], ["O", 0.6911, 0.5543, 0.8094], ["Sc", 0.6293, 0.6272, 0.5408], ["O", 0.5399, 0.9956, 0.5057], ["O", 0.2183, 0.0637, 0.775], ["Sc", 0.4864, 0.727, 0.7027], ["Sc", 0.8898, 0.1127, 0.704], ["Sc", 0.5335, 0.1641, 0.6152], ["O", 0.3847, 0.8472, 0.468], ["O", 0.3604, 0.2507, 0.6033], ["O", 0.6546, 0.0167, 0.586], ["O", 0.2231, 0.0235, 0.8775], ["O", 0.2896, 0.72, 0.6301], ["Sc", 0.3779, 0.9168, 0.91], ["O", 0.042, 0.5192, 0.6516], ["O", 0.0674, 0.0517, 0.6974], ["Sc", 0.0909, 0.1162, 0.6347], ["Sc", 0.7568, 0.3378, 0.5851], ["O", 0.5502, 0.2358, 0.7717], ["O", 0.7911, 0.6096, 0.8835], ["Sc", 0.1738, 0.1382, 0.9286], ["O", 0.4252, 0.7585, 0.7716], ["O", 0.5716, 0.2973, 0.8554], ["Sc", 0.3184, 0.8897, 0.6443], ["O", 0.9944, 0.2833, 0.7113], ["Sc", 0.8793, 0.9792, 0.8006], ["Sc", 0.6572, 0.1144, 0.5282], ["Sc", 0.9932, 0.2263, 0.5325], ["O", 0.0063, 0.4821, 0.8863], ["Sc", 0.0741, 0.6496, 0.7974], ["Sc", 0.3045, 0.9027, 0.7647], ["Sc", 0.1342, 0.1878, 0.7366], ["O", 0.5345, 0.6079, 0.6622], ["O", 0.8097, 0.9673, 0.6655], ["O", 0.1551, 0.788, 0.5609], ["Sc", 0.3881, 0.1653, 0.7736], ["O", 0.9424, 0.6797, 0.588], ["O", 0.0622, 0.6919, 0.7373], ["Sc", 0.4085, 0.5879, 0.612], ["O", 0.2105, 0.5521, 0.8189], ["Sc", 0.4672, 0.3803, 0.5431], ["Sc", 0.6907, 0.5854, 0.6304], ["Sc", 0.3401, 0.6775, 0.8245], ["Sc", 0.0906, 0.9536, 0.5558], ["O", 0.2592, 0.8754, 0.7053], ["Sc", 0.869, 0.8066, 0.6197], ["O", 0.6941, 0.7439, 0.5972], ["O", 0.9367, 0.953, 0.5911], ["O", 0.2625, 0.9868, 0.9528], ["O", 0.347, 0.4174, 0.472], ["O", 0.6118, 0.452, 0.7347], ["Sc", 0.9711, 0.359, 0.652], ["O", 0.0881, 0.2782, 0.7919], ["O", 0.5432, 0.5048, 0.501], ["O", 0.4654, 0.745, 0.5642], ["O", 0.4086, 0.3865, 0.9923], ["O", 0.6385, 0.7508, 0.7363], ["O", 0.5535, 0.8055, 0.8965], ["Sc", 0.7722, 0.8601, 0.7121], ["O", 0.1949, 0.986, 0.6148], ["O", 0.1514, 0.2805, 0.6458], ["Sc", 0.8271, 0.4664, 0.8452], ["O", 0.6859, 0.834, 0.8295], ["O", 0.3043, 0.7794, 0.8779], ["Sc", 0.6451, 0.9486, 0.8813], ["O", 0.504, 0.2522, 0.6705], ["O", 0.2575, 0.9729, 0.5289], ["O", 0.688, 0.1787, 0.4734], ["O", 0.312, 0.4634, 0.6424], ["O", 0.4035, 0.805, 0.9617], ["O", 0.4261, 0.0093, 0.603], ["O", 0.8881, 0.3431, 0.4724], ["O", 0.706, 0.9816, 0.7561], ["O", 0.02, 0.5365, 0.4952], ["Sc", 0.6895, 0.2079, 0.8909], ["O", 0.8158, 0.325, 0.8864], ["Sc", 0.709, 0.1587, 0.7789], ["Sc", 0.1399, 0.8678, 0.8556], ["O", 0.8626, 0.4204, 0.9706], ["O", 0.8716, 0.8786, 0.47], ["Sc", 0.1157, 0.4034, 0.8383], ["O", 0.0152, 0.0568, 0.5004], ["O", 0.0077, 0.2058, 0.9521], ["O", 0.8816, 0.8822, 0.9731], ["O", 0.5546, 0.6262, 0.9628], ["O", 0.3251, 0.222, 0.8289], ["O", 0.7731, 0.4287, 0.6457], ["Sc", 0.7178, 0.5784, 0.7456], ["Sc", 0.8111, 0.0759, 0.6094], ["O", 0.5552, 0.2383, 0.9358], ["O", 0.4738, 0.6057, 0.8579], ["O", 0.927, 0.1773, 0.6426], ["O", 0.9474, 0.3622, 0.5799], ["Sc", 0.9614, 0.618, 0.6927], ["O", 0.2954, 0.2437, 0.7252], ["O", 0.4958, 0.8521, 0.6608], ["Sc", 0.0741, 0.8627, 0.7097], ["Sc", 0.2122, 0.3905, 0.5973], ["Sc", 0.9525, 0.3476, 0.9221], ["O", 0.253, 0.6758, 0.4905], ["O", 0.5541, 0.5063, 0.5876], ["O", 0.9737, 0.4827, 0.8066]]}, "structure_after_r2scan": {"lattice_angstrom": [[11.361, 0.0, 0.0], [0.0, 11.361, 0.0], [0.0, 0.0, 31.719]], "sites_fractional": [["Ge", 0.9679, 0.9879, 0.4518], ["Ge", 0.2643, 0.2713, 0.4731], ["Ge", 0.9708, 0.4638, 0.4474], ["Ge", 0.2694, 0.7544, 0.4414], ["Ge", 0.4775, 0.9697, 0.4551], ["Ge", 0.7677, 0.2645, 0.4403], ["Ge", 0.4766, 0.4871, 0.449], ["Ge", 0.7652, 0.7689, 0.4497], ["Ge", 0.1319, 0.3599, 0.4081], ["Ge", 0.3662, 0.126, 0.4154], ["Ge", 0.1175, 0.8777, 0.4078], ["Ge", 0.3797, 0.6219, 0.3982], ["Ge", 0.6198, 0.3786, 0.4029], ["Ge", 0.8785, 0.123, 0.3997], ["Ge", 0.6228, 0.8769, 0.4058], ["Ge", 0.8681, 0.6197, 0.406], ["Ge", 0.0053, 0.2517, 0.3578], ["Ge", 0.2481, 0.0039, 0.3625], ["Ge", 0.9987, 0.7462, 0.3606], ["Ge", 0.2433, 0.4932, 0.3587], ["Ge", 0.4936, 0.2433, 0.3616], ["Ge", 0.7462, 0.9986, 0.3582], ["Ge", 0.5061, 0.7528, 0.3575], ["Ge", 0.7453, 0.5029, 0.358], ["Ge", 0.125, 0.125, 0.3134], ["Ge", 0.375, 0.375, 0.3134], ["Ge", 0.125, 0.625, 0.3134], ["Ge", 0.375, 0.875, 0.3134], ["Ge", 0.625, 0.125, 0.3134], ["Ge", 0.875, 0.375, 0.3134], ["Ge", 0.625, 0.625, 0.3134], ["Ge", 0.875, 0.875, 0.3134], ["Ge", 0.0, 0.0, 0.2686], ["Ge", 0.25, 0.25, 0.2686], ["Ge", 0.0, 0.5, 0.2686], ["Ge", 0.25, 0.75, 0.2686], ["Ge", 0.5, 0.0, 0.2686], ["Ge", 0.75, 0.25, 0.2686], ["Ge", 0.5, 0.5, 0.2686], ["Ge", 0.75, 0.75, 0.2686], ["Ge", 0.125, 0.375, 0.2239], ["Ge", 0.375, 0.125, 0.2239], ["Ge", 0.125, 0.875, 0.2239], ["Ge", 0.375, 0.625, 0.2239], ["Ge", 0.625, 0.375, 0.2239], ["Ge", 0.875, 0.125, 0.2239], ["Ge", 0.625, 0.875, 0.2239], ["Ge", 0.875, 0.625, 0.2239], ["Ge", 0.0, 0.25, 0.1791], ["Ge", 0.25, 0.0, 0.1791], ["Ge", 0.0, 0.75, 0.1791], ["Ge", 0.25, 0.5, 0.1791], ["Ge", 0.5, 0.25, 0.1791], ["Ge", 0.75, 0.0, 0.1791], ["Ge", 0.5, 0.75, 0.1791], ["Ge", 0.75, 0.5, 0.1791], ["Ge", 0.125, 0.125, 0.1343], ["Ge", 0.375, 0.375, 0.1343], ["Ge", 0.125, 0.625, 0.1343], ["Ge", 0.375, 0.875, 0.1343], ["Ge", 0.625, 0.125, 0.1343], ["Ge", 0.875, 0.375, 0.1343], ["Ge", 0.625, 0.625, 0.1343], ["Ge", 0.875, 0.875, 0.1343], ["Ge", 0.9977, 0.9968, 0.0892], ["Ge", 0.2531, 0.2542, 0.0865], ["Ge", 0.0021, 0.5022, 0.0875], ["Ge", 0.2496, 0.746, 0.09], ["Ge", 0.5098, 0.9978, 0.0864], ["Ge", 0.7495, 0.2513, 0.0882], ["Ge", 0.5083, 0.4926, 0.0886], ["Ge", 0.7455, 0.7539, 0.0883], ["Ge", 0.1313, 0.3862, 0.0391], ["Ge", 0.391, 0.1304, 0.0422], ["Ge", 0.1183, 0.864, 0.0454], ["Ge", 0.3791, 0.6225, 0.048], ["Ge", 0.6056, 0.3469, 0.0388], ["Ge", 0.8638, 0.1143, 0.0434], ["Ge", 0.6275, 0.8734, 0.0365], ["Ge", 0.8701, 0.6303, 0.0442], ["Ge", 0.0221, 0.2186, 0.0093], ["Ge", 0.2454, 0.002, 0.01], ["Ge", 0.972, 0.7721, 0.9982], ["Ge", 0.288, 0.494, 0.995], ["Ge", 0.434, 0.2449, 0.9747], ["Ge", 0.7643, 0.9851, 0.9867], ["Ge", 0.4957, 0.7344, 0.9976], ["Ge", 0.7701, 0.4651, 0.0099], ["O", 0.0045, 0.7371, 0.8527], ["O", 0.6832, 0.2211, 0.6306], ["O", 0.7405, 0.2271, 0.7202], ["O", 0.3517, 0.2252, 0.5187], ["O", 0.0093, 0.7815, 0.6587], ["O", 0.8088, 0.1826, 0.554], ["Sc", 0.3009, 0.8101, 0.5324], ["Sc", 0.9039, 0.3506, 0.7641], ["Sc", 0.9452, 0.6481, 0.902], ["O", 0.1849, 0.8015, 0.8029], ["O", 0.7524, 0.3369, 0.8009], ["O", 0.9033, 0.8949, 0.7451], ["O", 0.7001, 0.7119, 0.495], ["Sc", 0.2867, 0.1077, 0.5658], ["O", 0.0942, 0.262, 0.8801], ["Sc", 0.4058, 0.6566, 0.9201], ["O", 0.7857, 0.7013, 0.6769], ["Sc", 0.5838, 0.393, 0.7994], ["O", 0.4347, 0.9999, 0.7761], ["Sc", 0.3225, 0.3065, 0.6675], ["O", 0.8544, 0.5062, 0.731], ["O", 0.48, 0.0435, 0.8842], ["Sc", 0.5637, 0.8781, 0.7815], ["O", 0.7517, 0.5177, 0.5622], ["O", 0.1513, 0.1289, 1.0], ["Sc", 0.1353, 0.1371, 0.8331], ["O", 0.7168, 0.0837, 0.8422], ["O", 0.7164, 0.0282, 0.9349], ["Sc", 0.644, 0.3272, 0.6851], ["O", 0.0981, 0.1527, 0.5692], ["Sc", 0.1889, 0.5151, 0.5123], ["O", 0.8824, 0.1337, 0.7713], ["O", 0.3173, 0.2289, 0.9343], ["O", 0.0233, 0.707, 0.9521], ["O", 0.0121, 0.9945, 0.8334], ["O", 0.3181, 0.4821, 0.5589], ["Sc", 0.4193, 0.2113, 0.88], ["O", 0.575, 0.2624, 0.5596], ["Sc", 0.9285, 0.5359, 0.5547], ["O", 0.2808, 0.5514, 0.9441], ["Sc", 0.6265, 0.6823, 0.8602], ["O", 0.141, 0.3295, 0.5063], ["Sc", 0.5435, 0.8744, 0.5982], ["O", 0.1105, 0.5351, 0.5705], ["Sc", 0.1016, 0.6824, 0.6101], ["O", 0.6763, 0.5584, 0.8099], ["Sc", 0.6184, 0.6303, 0.5403], ["O", 0.5325, 0.995, 0.5055], ["O", 0.2012, 0.0667, 0.7761], ["Sc", 0.4689, 0.7318, 0.7027], ["Sc", 0.8731, 0.1153, 0.7043], ["Sc", 0.5172, 0.1686, 0.6144], ["O", 0.3766, 0.8477, 0.4684], ["O", 0.3423, 0.2518, 0.6038], ["O", 0.6384, 0.0225, 0.5864], ["O", 0.2062, 0.0262, 0.879], ["O", 0.2751, 0.7233, 0.6301], ["Sc", 0.3689, 0.9157, 0.9112], ["O", 0.0264, 0.5221, 0.6518], ["O", 0.0507, 0.0553, 0.6976], ["Sc", 0.0732, 0.1178, 0.6342], ["Sc", 0.7418, 0.341, 0.5847], ["O", 0.533, 0.2398, 0.7735], ["O", 0.7783, 0.6137, 0.8839], ["Sc", 0.166, 0.1381, 0.9307], ["O", 0.4085, 0.7625, 0.772], ["O", 0.5593, 0.3017, 0.8564], ["Sc", 0.3029, 0.8937, 0.6442], ["O", 0.9775, 0.2871, 0.7119], ["Sc", 0.8633, 0.9849, 0.8012], ["Sc", 0.6444, 0.1177, 0.5278], ["Sc", 0.9799, 0.2297, 0.5314], ["O", 0.9918, 0.4848, 0.8858], ["Sc", 0.0588, 0.6541, 0.7984], ["Sc", 0.2879, 0.9067, 0.7653], ["Sc", 0.1169, 0.1898, 0.7373], ["O", 0.5194, 0.6117, 0.6631], ["O", 0.7929, 0.9719, 0.666], ["O", 0.14, 0.7912, 0.5608], ["Sc", 0.3717, 0.1684, 0.7744], ["O", 0.9278, 0.6832, 0.5884], ["O", 0.0433, 0.698, 0.7383], ["Sc", 0.3951, 0.5904, 0.612], ["O", 0.1965, 0.5555, 0.8189], ["Sc", 0.4497, 0.3804, 0.5394], ["Sc", 0.6742, 0.5888, 0.6301], ["Sc", 0.3245, 0.682, 0.825], ["Sc", 0.0748, 0.9562, 0.555], ["O", 0.2431, 0.879, 0.7057], ["Sc", 0.8542, 0.8097, 0.6201], ["O", 0.6804, 0.7485, 0.5979], ["O", 0.9237, 0.9578, 0.5925], ["O", 0.2588, 0.9906, 0.9544], ["O", 0.3444, 0.4167, 0.4736], ["O", 0.5983, 0.4537, 0.7353], ["Sc", 0.9549, 0.3618, 0.6521], ["O", 0.0722, 0.2818, 0.7927], ["O", 0.5353, 0.5073, 0.5008], ["O", 0.4504, 0.7489, 0.5643], ["O", 0.4048, 0.3889, 0.9927], ["O", 0.6212, 0.7549, 0.7366], ["O", 0.5372, 0.8114, 0.8972], ["Sc", 0.7552, 0.8645, 0.7127], ["O", 0.1793, 0.989, 0.6149], ["O", 0.1344, 0.283, 0.6456], ["Sc", 0.8144, 0.4701, 0.8464], ["O", 0.6689, 0.8366, 0.8303], ["O", 0.2897, 0.782, 0.8786], ["Sc", 0.6324, 0.952, 0.8824], ["O", 0.4879, 0.2553, 0.6702], ["O", 0.2426, 0.9746, 0.5289], ["O", 0.6787, 0.1843, 0.4738], ["O", 0.2975, 0.4661, 0.6429], ["O", 0.3897, 0.8032, 0.963], ["O", 0.4105, 0.012, 0.6028], ["O", 0.8821, 0.3424, 0.4722], ["O", 0.6891, 0.9851, 0.7571], ["O", 0.0095, 0.5368, 0.4955], ["Sc", 0.678, 0.2128, 0.891], ["O", 0.8061, 0.3276, 0.8871], ["Sc", 0.692, 0.1622, 0.7792], ["Sc", 0.1241, 0.8707, 0.8572], ["O", 0.8685, 0.414, 0.9724], ["O", 0.8671, 0.8773, 0.4694], ["Sc", 0.1015, 0.4081, 0.8383], ["O", 0.0017, 0.0581, 0.5006], ["O", 0.0006, 0.2027, 0.9533], ["O", 0.8761, 0.8795, 0.9743], ["O", 0.5419, 0.6275, 0.9605], ["O", 0.3099, 0.2225, 0.8305], ["O", 0.7586, 0.4323, 0.646], ["Sc", 0.7017, 0.5826, 0.7456], ["Sc", 0.7953, 0.0797, 0.6095], ["O", 0.5468, 0.2371, 0.9366], ["O", 0.4588, 0.6106, 0.8581], ["O", 0.9098, 0.1813, 0.6432], ["O", 0.9343, 0.3651, 0.5797], ["Sc", 0.9456, 0.6216, 0.6931], ["O", 0.2785, 0.2441, 0.7253], ["O", 0.4804, 0.8559, 0.6608], ["Sc", 0.0579, 0.8664, 0.7101], ["Sc", 0.1969, 0.3945, 0.598], ["Sc", 0.9497, 0.3427, 0.9208], ["O", 0.2421, 0.6763, 0.4901], ["O", 0.5423, 0.5152, 0.5879], ["O", 0.9595, 0.4879, 0.8068]]}, "definitions": "The barrier for holes is the channel's valence edge less the insulator's, and that for electrons is the insulator's conduction edge less the channel's. By our own rule, the glass's valence edge passes over one filled level for every 20 anions, which in oxides usually puts it 0.2 to 0.7 eV under the highest, and with nitrogen can put it further. Its conduction edge passes over up to as many empty levels that are spread over fewer than ten atoms.", "run_times": ["r²SCAN and HSE06 on the channel's crystal in our DFT code (8 atoms): 44 s on 16 vCPUs (Intel Xeon).", "melt, quench and vibrations of the glass with PET-MAD, 6 runs (105 atoms): 959 to 2,937 s each on 4 vCPUs (AMD EPYC, Intel Xeon).", "r²SCAN relaxation of the glass in our DFT code, 6 runs (105 atoms): 75 to 466 s each on 16 vCPUs (AMD EPYC, Intel Xeon).", "levels of the glass in our DFT code, once with HSE06 and twice with dielectric-dependent PBE0, 6 runs (105 atoms): 253 to 497 s each on 16 vCPUs (AMD EPYC).", "melt and quench of the insulator on the channel with PET-MAD, 10 runs (234 atoms): 575 to 1,744 s each on 16 vCPUs (AMD EPYC, Intel Xeon).", "r²SCAN relaxation of the stack in our DFT code, 10 runs (234 atoms): 236 to 399 s each on 16 vCPUs (AMD EPYC, Intel Xeon)."]}